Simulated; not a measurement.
{"formula": "Rb2Cd(SeO3)2", "space_group": "R-3m", "property": "quasiparticle band gap", "method": {"name": "G₀W₀ from r²SCAN, without phonons or spin–orbit coupling, but for the values that name the coupling", "program": "dft", "known_error": "In our tests on 25 oxides such as SnO₂, CaO and LaAlO₃, G₀W₀ from r²SCAN missed 12 measured band gaps by 0.4 eV on average, either way, and lay 0.3 above 13 edges of absorption."}, "notes": ["For the gap with spin–orbit coupling, each band edge is moved as the coupling moves it in r²SCAN.", "Excitons absorb light below this gap: by some tens of meV in a covalent semiconductor, by up to several tenths of an eV in an oxide, and by 1 to 4 eV where molecular ions or separate groups, such as NO₂⁻ or VO₄³⁻, hold them.", "The DFT code gives the quasiparticle levels, and our own scripts extrapolate them in plane waves and k-points and interpolate them onto a denser mesh of k-points.", "Coordinates of k are in the reciprocal axes of the conventional cell."], "values": {"band_gap_eV": 6.51, "gap_type": "indirect", "valence_top_at": "near k = (0.33, 0.35, 0.26)", "conduction_bottom_at": "Γ", "least_direct_gap_eV": 6.75, "least_direct_gap_at": "Γ", "numerical_error_eV": 0.08, "quasiparticle_weight_at_valence_top": 0.79, "quasiparticle_weight_at_conduction_bottom": 0.85, "gap_between_the_same_states_in_r²SCAN_eV": 4.46, "gap_between_the_same_states_with_bare_exchange_eV": 13.4, "band_gap_with_spin_orbit_eV": 6.5, "least_direct_gap_with_spin_orbit_eV": 6.75}, "measured": ["Measured: band gap 4.75 eV (powder, UV-vis diffuse reflectance)."], "structure": {"cell": {"a": 5.756, "c": 19.718}, "sites": [["Rb", "6c", 0, 0, 0.1968], ["Cd", "3a", 0, 0, 0], ["Se", "6c", 0, 0, 0.3732], ["O", "18h", 0.1546, 0.8454, 0.5903]], "relaxed_in": "r²SCAN", "starting_structure": "a measured one from the Crystallography Open Database"}, "ground_state": {"method": "r²SCAN", "program": "dft", "energy_above_hull_meV_per_atom": 0, "band_gap_eV": 4.46, "magnetic_order": "none"}, "notes_on_the_results": {"notes": ["On 32 k-points, with the screening and the empty bands cut off at 100 eV, G₀W₀'s gap is an unconverged 6.14 eV. Extrapolating the mesh, from 16 and 32 points, changes that by −0.01 eV. Extrapolating the basis, by runs with harder PAW files and cutoffs of up to 260 eV on a coarser mesh, and by a remainder that is fitted to higher cutoffs in small cells, changes it by +0.38 eV. An edge lies between the mesh's points, where the correction is interpolated. The numerical error is about ±0.08 eV, mostly from the basis.", "Spin–orbit coupling changes r²SCAN's gap by under 0.02 eV."]}, "run_times": {"this_property": ["G₀W₀@r²SCAN quasiparticle energies with their ground state, 5 runs (11 atoms): from 11 s (4 k-points, 481 bands, 100 eV screening cutoff) to 36 s (32 k-points, 481 bands, 100 eV screening cutoff) on 4 vCPUs (Intel Xeon), summing to 1.9 min.", "G₀W₀@r²SCAN quasiparticle energies with their ground state (11 atoms, 4 k-points, 1,848 bands, 260 eV screening cutoff): 25 s on 16 vCPUs (Intel Xeon).", "r²SCAN single point with band energies, 2 runs (11 atoms, 4×4×4 k-mesh): 8 s (bands at 2 k-points) and 11 s (bands at 4 k-points) on 4 vCPUs (Intel Xeon).", "r²SCAN+SOC single point with band energies (11 atoms, 4×4×4 k-mesh, with a search for the band edges over many further k-points): 14 s on 16 vCPUs (Intel Xeon).", "Together these used 19 vCPU-minutes."]}}